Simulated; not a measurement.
{"formula": "MoCoNi6", "space_group": "Amm2", "property": "orbital make-up of the electronic states", "method": {"name": "r²SCAN, with Löwdin's projections of the states", "program": "our DFT code", "known_error": "In our tests on 61 crystals, our DFT code and VASP agreed within 0.05 eV on a centre and 1 point on a share nine times in ten, but another choice of orbitals often changes a share by 10 to 60% of itself, and typically moves a centre by 0.1 eV, or by 0.3 for an early metal's d and 0.7 for a metal's p."}, "notes": ["Our DFT code projects the states on free atoms' orbitals, made orthogonal by Löwdin's method, and our own script averages over energy, so counts and shares are approximate.", "A shell's centre is the mean energy of the middle 80% of its filled states, over all its element's atoms, and its marks are the means around their 10% and 90% points. Its count includes its share of the bonds, so a formally empty shell has one too.", "Energies are from the Fermi level, and states are counted down to −12 eV, or −17 for Mo 4d. A shell may have gaps between its marks, so its centre is a mean and needn't be a level. Weight in a distant band can pull a mark far out, and the centre too.", "Densities of states are of both spins, and are converged to about 5%, except beside narrow peaks and in dips. Those at the Fermi level are averaged over about 0.1 eV, so beside a steep edge they take in its tail.", "The rest of the states lies in shells that aren't named, such as most elements' outer s, or in no orbital, as between the atoms. Most metals' empty p shells aren't projected on, so their neighbours' counts and shares take in part of that weight.", "The remaining notes are on the crystal's structure and ground state.", "r²SCAN puts the magnetic metals Cr, Fe and Co too low in energy beside many of their compounds, so one that has been made can seem unstable, most of all where that element is among its competing phases.", "r²SCAN can give a metal moments that are too large, or that the real one lacks, and can choose the wrong order."], "values": {"filled_shells": {"Mo 4d": {"electrons_per_atom": 5.4, "centre_eV": -3.66, "lower_mark_eV": -5.5, "upper_mark_eV": -0.9}, "Co 3d": {"electrons_per_atom": 7.7, "centre_eV": -2.7, "lower_mark_eV": -4.7, "upper_mark_eV": -0.7}, "Ni 3d": {"electrons_per_atom": 8.8, "centre_eV": -2.22, "lower_mark_eV": -4.2, "upper_mark_eV": -0.7}}, "states_at_the_fermi_level_per_eV_per_atom": 0.83, "mean_states_per_eV_per_atom_in_ranges_from_the_fermi_level": {"−1.5 to 0 eV": 1.68, "−0.3 to 0 eV": 1.05, "0 to 0.3 eV": 0.77, "0 to 1.5 eV": 0.91}, "shares_at_the_fermi_level_percent": {"Ni 3d": 71, "Co 3d": 13, "Mo 4d": 10, "the rest": 7}, "states_at_the_fermi_level_per_eV_per_atom_of_its_element": {"Mo 4d": 0.65, "Co 3d": 0.85, "Ni 3d": 0.79}}, "structure": {"cell": {"a": 3.494, "b": 7.166, "c": 7.077}, "sites": [["Mo", "2a", 0, 0, 0], ["Co", "2b", 0.5, 0, 0.255], ["Ni", "2a", 0, 0, 0.4988], ["Ni", "2b", 0.5, 0, 0.7483], ["Ni", "4d", 0, 0.2494, 0.25], ["Ni", "4e", 0.5, 0.2484, 0.5003]], "relaxed_in": "r²SCAN", "starting_structure": "a calculated one from the Alexandria database"}, "ground_state": {"method": "r²SCAN", "program": "our DFT code", "energy_above_hull_meV_per_atom": 80, "magnetic_order": "ferromagnetic"}, "notes_on_the_results": {"notes": ["Within 1.5 eV of the Fermi level the density of states, per eV and atom and averaged over about 0.1 eV, is highest (2.29) at the lower end of that range. Within 1.5 eV of the Fermi level it is lowest (0.52) at the upper end of that range."]}, "run_times": {"this_property": ["Our DFT code, r²SCAN single point with density of states (8 atoms, 490 k-points, 3,211-point k-mesh for the density of states, spin-polarised): 1.7 min on 16 vCPUs (AMD EPYC)."]}}